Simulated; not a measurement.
{"formula": "NaMoCl6", "space_group": "P4_2/m", "property": "magnetic ordering temperature, exchange couplings and magnons", "method": {"name": "r²SCAN+U+rVV10 (U = 2.7 eV on Mo) fit to collinear orders' energies, with a classical Monte Carlo", "program": "The DFT code and UppASD 6.0.2", "known_error": "On oxides and fluorides with a U it was mostly too low, and came within a quarter of the measured ordering temperature for 7 of 9 in our first test but only 1 of 11 in a second, where it gave 0.1 to 2 times the measured one, and it was far too high for a ferromagnetic iodide."}, "notes": ["The couplings are from the energies of collinear orders, with the relaxed crystal held. 11 runs were made, in cells of up to 32 atoms. The k-meshes have 12 to 36 points.", "The Curie–Weiss temperature is much rougher than an ordering temperature, and can have the wrong sign where couplings compete.", "A coupling's neighbours are the number of such pairs that an atom of its first site has, on average.", "With the same couplings, quantum spins S would have mean-field and Curie–Weiss temperatures (S + 1)/S times as large as these classical ones.", "With a U the couplings and magnons may still be too strong. Classical spins order too low, which can hide that in the temperature.", "The remaining notes are on the crystal's structure and ground state.", "r²SCAN+U+rVV10 can choose the wrong magnetic order, or give one to a crystal that really has none."], "caution": "Some of these results are doubtful; see the notes after them.", "values": {"neel_temperature_K": 3.2, "mean_field_temperature_K": 11, "curie_weiss_temperature_K": -4.5, "model_keeps_the_order": true, "magnon_bandwidth_meV": 7.5, "fastest_magnon_speed_km_per_s": 4.9, "mean_spins_with_what_they_induce_μB": {"Mo": 1.0}, "chief_couplings": [{"pair": "Mo–Mo", "distance_Å": 6.19, "neighbours": 2, "spins": "opposed", "J_meV": -1.3}, {"pair": "Mo–Mo", "distance_Å": 6.19, "neighbours": 2, "spins": "opposed", "J_meV": -0.14}, {"pair": "Mo–Mo", "distance_Å": 6.84, "neighbours": 8, "spins": "half opposed", "J_meV": 0.22}, {"pair": "Mo–Mo", "distance_Å": 8.75, "neighbours": 2, "spins": "parallel", "J_meV": -0.02}]}, "structure": {"cell": {"a": 6.185, "c": 10.525}, "sites": [["Na", "2e", 0, 0, 0.25], ["Mo", "2c", 0, 0.5, 0], ["Cl", "4j", 0.2146, 0.1845, 0], ["Cl", "8k", 0.2247, 0.6497, 0.1549]], "relaxed_in": "r²SCAN+U+rVV10 (U = 2.7 eV on Mo)", "starting_structure": "a calculated one from the Open Quantum Materials Database"}, "ground_state": {"method": "r²SCAN+U+rVV10", "program": "dft", "energy_above_hull_meV_per_atom": 24, "magnetic_order": "antiferromagnetic"}, "notes_on_the_results": {"notes": ["They are fitted to E = −Σ J e·e over pairs of unit vectors, so a positive J favours parallel spins. There are 4 couplings, out to 8.7 Å, which take in those of longer bonds. The fit has no separate term for one bond within that reach, at 8.75 Å, so its coupling is either missing or taken in by others. The fit misses the energies by 0.00 meV per spin, where those energies span 3.8 meV per spin.", "All of one atom's couplings add up to: Mo +2.85 meV. In such a sum each counts as positive where it favours this order. In the model, parallel spins lie 2.0 meV per spin above this order, with the structure held.", "In the model this order is stable against every small turn, so no spiral, canting or other order lies lower.", "In one direction its order has next to no stiffness, since its layers or chains are hardly coupled or since couplings cancel, and a lone layer or chain of such spins never quite orders. So the Monte Carlo's figure is only an estimate: the temperature at which the order spreads across the finite sample that was simulated, or across one of its layers. Whether and where the real crystal orders would depend on its anisotropy and on quantum fluctuations, which are left out.", "The magnons are from linear spin-wave theory without anisotropy. The lowest branch's long waves travel at up to 3.5 km/s. Another branch, with little or no gap, reaches 4.9 km/s, by the same theory in our own scripts. The second is taken as the magnons' speed.", "The remaining notes are on the crystal's structure and ground state.", "Another structure of this formula, one built by analogy with a form of NaNbCl₆, in space group P2_1/c, lies 10 meV per atom below the crystal.", "The gap in r²SCAN+U+rVV10 may be too narrow, but a U on Mo or W can also open a gap in a crystal that is really a metal."]}, "run_times": {"this_property": ["r²SCAN+U+rVV10 single point, 10 runs (spin-polarised): from 7 s (32 atoms, 16 k-points) to 27 s (32 atoms, 12 k-points) on 16 vCPUs, summing to 2.7 min.", "r²SCAN+U+rVV10 single point (16 atoms, 36 k-points, spin-polarised): 21 s on 4 vCPUs (Intel Xeon).", "UppASD, classical Heisenberg Monte Carlo temperature scan with the model's ground state and spin waves (4 spins and 28 couplings per cell, supercells of some thousands of spins): 25 s on 16 vCPUs (Intel Xeon).", "Together these used 51 vCPU-minutes."]}}